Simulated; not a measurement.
{"formula": "SiC", "space_group": "P6_3mc", "property": "point defect", "of": {"defect": "As on Si's site"}, "method": {"name": "r²SCAN supercell at one k-point, searched from several starting structures in PBEsol, corrected for its size, and set against HSE06's band edges, with the energies of the states that are stable or nearly so from a larger supercell of 156 atoms", "program": "VASP 6.6.1, with our DFT code for the band edges and the permittivity, and pydefect 0.10.1 for the correction", "known_error": "Twenty donors' levels were 0.15 eV from measured ones on average, but the seven deeper than 0.1 eV were 0.4 off and the worst 1.4; formation energies were 0.5 eV off for Schottky and Frenkel pairs, nearly all in halides, and a like calculation of neutral oxygen vacancies was 0.8 eV off; those tests had no larger supercell."}, "notes": ["Charges from +1 to −1 were calculated, in a supercell of 64 atoms whose images lie 9.6 Å apart. There, at one mean-value k-point, away from Γ, VASP relaxed nine defect structures with PBEsol, and then, with r²SCAN, the best at each charge that the defect held. A relaxation stops, often at its first step in the second functional, once it is predicted to gain under 4 meV more in the first or 8 meV in the second, and that gain is counted. One that runs out of steps may have up to 50 meV left. The size correction (after Kumagai and Oba) uses a static permittivity of 9.6 to 10.7 by axis.", "A DX centre isn't ruled out, since the search has missed that deep state of charge −1 in other such donors. Only the nearest neighbours are listed, so longer bonds may be left out. HSE06 often makes so wide a gap too narrow, by a few tenths of an eV or, in the widest, by over 2 eV, so levels may lie further from one edge or both than is given, and one just inside the true gap may be missed. The edges' error also passes into the formation energies of charged states, and of those with a shallow or localised carrier.", "The remaining notes are on the crystal's structure and ground state.", "The gap in r²SCAN is typically 20 to 30% too narrow, by our tests."], "caution": "Some of these results are doubtful; see the notes after them.", "values": {"host_band_gap_eV": 3.16, "stable_charges": [1, 0], "further_charges_may_be_stable": true, "transition_levels": [{"charges": "+1/0", "above_valence_band_eV": 3.12, "below_conduction_band_eV": 0.05, "kind": "shallow donor"}], "formation_energy_with_fermi_level_at_valence_band_top_eV": {"+1": 0.22, "0": 3.34}, "formation_energy_with_fermi_level_in_mid_gap_eV": 1.81, "growth_for_these_energies": {"favours_the_defect": "most", "chemical_potentials_from_elements_at_0_K_eV": {"As": 0.0, "Si": -0.59}, "in_equilibrium_with": ["elemental As", "elemental C"]}}, "measured": ["Measured on SiC (4H, P63mc): defect level below the conduction band 66.8 meV (for As, donor, hexagonal site).", "Measured on SiC (4H, P63mc): defect level below the conduction band 127 meV (for As, donor, cubic site).", "Measured on SiC (4H, P63mc): defect level below the conduction band 67 meV (for As, donor, hexagonal site, Hall effect)."], "structure": {"cell": {"a": 3.075, "c": 5.048}, "sites": [["Si", "2b", "1/3", "2/3", 0], ["C", "2b", "1/3", "2/3", 0.3758]], "relaxed_in": "r²SCAN", "starting_structure": "a measured one from the Crystallography Open Database"}, "ground_state": {"method": "r²SCAN", "program": "our DFT code", "energy_above_hull_meV_per_atom": 0, "magnetic_order": "none"}, "notes_on_the_results": {"notes": ["Aligned by the mean electrostatic potential, HSE06's valence-band top lies 0.48 eV below r²SCAN's, and its conduction-band bottom 0.02 eV above r²SCAN's, whose gap is 2.66 eV with the supercell's settings. Unless it is said below, a deep level stays put while those edges move, so its depth changes by that edge's shift.", "With r²SCAN, VASP also relaxed the states that are stable or nearly so in a larger supercell, of 156 atoms whose images lie 12.2 Å apart, and corrected them likewise. That changed their energies by −0.03 eV at +1 and +0.12 eV at 0. The results include those changes, while the structures and any other state's energy are the first cell's. Counting from the valence-band top, the first cell alone gave (+1/0) shallow, about 0.048 eV from the conduction-band bottom by a hydrogen-like model.", "The level (+1/0) is shallow: no deeper state of its electron was found by a search that began in PBEsol, and a hydrogen-like model with a calculated band mass of 0.35 free-electron masses binds it by roughly 0.048 eV.", "At a charge of +1, it has 4 C at 1.93 Å, where Si had 4 C at 1.89 Å.", "With the Fermi level at the valence-band top, the formation energy is 7.09 eV at a charge of −1. By these runs that charge is never stable, and in a larger cell the defect may not keep it.", "Another form of this crystal is 4 meV per atom lower, so this one may be unstable to a distortion that this supercell can't hold.", "The remaining notes are on the crystal's structure and ground state.", "Another structure of this formula is level with the crystal within the error of its estimate. The estimate rests on a stored DFT result in VASP's r²SCAN, shifted by a fit to the scale of our DFT code's r²SCAN. Only the shift depends on a structure that a learned potential relaxed."]}, "run_times": {"this_property": ["Our DFT code, r²SCAN single point (4 atoms, 320 k-points): 3 s on 4 vCPUs (AMD EPYC).", "Our DFT code, HSE06 single point with band energies (4 atoms, 320 k-points, bands at 1 k-point): 7 s on 16 vCPUs (AMD EPYC).", "Our DFT code, r²SCAN single point with band energies (4 atoms, 600 k-points, bands at 4 k-points): 3 s on 4 vCPUs (AMD EPYC).", "Our DFT code, r²SCAN DFPT Γ-point phonons, permittivity and Born charges with their ground state (4 atoms, 320 k-points, 320-point k-mesh for the density and further k-points of its own for the field's response): 12 s on 4 vCPUs (AMD EPYC).", "pydefect, finite-size charge corrections, 10 runs: 2 s each on 4 vCPUs (AMD EPYC), summing to 20 s.", "Its runs, timed or not, include those on the perfect crystal, and any on an element, but not those behind its hull of competing phases."]}}